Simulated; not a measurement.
{"formula": "Cu2ZnGeSe4", "space_group": "I-42m", "property": "relaxed structure and ground state", "method": {"name": "LDA", "program": "dft", "in_general": "The crystal is relaxed with density functional theory in a plane-wave PAW code, using LDA, the local density approximation, with spin. DFT starts from a learned potential's guess (PET-MAD or PET-OMat) where that lies near the starting structure, and from the starting structure too where the guess goes far. A few collinear magnetic orders are tried wherever a moment survives, and the relaxation keeps the starting symmetry unless such an order lowers it. All this is at 0 K, for perfectly ordered crystals, without zero-point energy, spin–orbit coupling, a Hubbard U or long-range dispersion forces.", "caveats": ["Its PAW files were made for PBE, and in tests two programs' LDA formation energies typically differed by 0.01 eV per atom, and by 0.02 in oxides."]}, "values": {"volume_Å3_per_atom": 20.7, "density_g_per_cm3": 5.83, "formation_energy_eV_per_atom": -0.331, "band_gap_eV": 0.0, "magnetic_order": "none"}, "structure": {"cell": {"a": 5.497, "c": 10.961}, "sites": [["Cu", "4d", 0, 0.5, 0.25], ["Zn", "2a", 0, 0, 0], ["Ge", "2b", 0, 0, 0.5], ["Se", "8i", 0.2475, 0.2475, 0.3688]], "relaxed_in": "LDA", "starting_structure": "a calculated one from the Materials Project", "before_relaxation": {"space_group": "I-42m", "cell": {"a": 5.653, "c": 11.291}, "sites": [["Cu", "4d", 0, 0.5, 0.25], ["Zn", "2a", 0, 0, 0], ["Ge", "2b", 0, 0, 0.5], ["Se", "8i", 0.2456, 0.2456, 0.3699]]}}, "notes_on_the_results": {"notes": ["Relaxed Cu₂ZnGeSe₄: space group I-42m, 8 atoms in the primitive cell, 20.70 Å³ per atom, 5.83 g/cm³", "Neighbours: Cu has 4 Se at 2.34 Å [CuSe₄ tetrahedron]. Zn has 4 Se at 2.43 Å [ZnSe₄ tetrahedron]. Ge has 4 Se at 2.40 Å [GeSe₄ tetrahedron]. Se has 2 Cu at 2.34 Å, 1 Ge at 2.40 Å and 1 Zn at 2.43 Å. The shortest Cu–Zn distance is 3.88 Å, Cu–Ge 3.88 Å, Cu–Cu 3.89 Å and Zn–Ge 3.89 Å.", "Formation energy: −0.331 eV per atom, from fcc Cu (space group Fm-3m), hcp Zn (space group P6_3/mmc), Ge (space group Fd-3m) and trigonal Se (space group P3_121).", "Magnetism: no moments. No lower state came from starting with parallel spins.", "Band gap (LDA): none, or under 0.05 eV, as the valence and conduction bands touch or nearly do. The density of states at the Fermi level, averaged over about 0.1 eV, is under 0.02 per eV per atom."]}, "run_times": {"this_calculation": ["LDA single point, 5 runs (8 atoms): from 7 s (200 k-points, light settings) to 21 s (600 k-points) on 4 vCPUs, summing to 64 s.", "LDA relaxation (8 atoms, 245 k-points, 6 steps): 23 s on 4 vCPUs (AMD EPYC).", "LDA single point with band energies, 2 runs (8 atoms, 245 k-points): 11 s (bands at 7 k-points) and 21 s (bands at 114 k-points) on 4 vCPUs (AMD EPYC).", "LDA single point with band energies (8 atoms, 245 k-points, bands at 399 k-points): 29 s on 16 vCPUs (AMD EPYC).", "Together these used 16 vCPU-minutes."]}}